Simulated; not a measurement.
{"material": "amorphous SiO₂/largely crystalline HfO₂ with an oxide layer of 75% Ba and 25% Nb", "family": "dipole layers between amorphous silica and largely crystalline hafnia", "design": {"dopant": "Nb", "codopant": "Ba", "share": 75}, "added_cations_1e14_per_cm2": {"Ba": 5.44, "Nb": 1.81}, "method": "Learned potentials made this structure. NEP89 quenched the two films, and PET-MAD relaxed them, and then, with every mass set to 25 u, melted the middle of the stack at 5000 K, held it at 3200 K for 4.5 ps, cooled it to 1400 K in 9 ps and then to 100 K, and relaxed it. r²SCAN at 500 eV (PAW, Γ point, dipole correction) then relaxed it for up to 12 steps, towards 0.12 eV/Å. Atoms tagged 0 stayed where the potentials put them, and those tagged 2 moved as one body. The undoped stacks' and crystalline oxides' values were calculated beforehand in the DFT code, with the same PAW files. A threshold shift is the vacuum step of a blank, which is the same stack with a layer of HfO₂, less this stack's.", "check_against_measurements": "This method missed its check: for six elements, differences between mean shifts were 0.32 V off, where 0.25 was allowed and predicting no change gives 0.44. That supports a large change's direction, and not its size. The other quantities are unchecked. No measured shift was compared for Ba. No measured shift was compared for Nb.", "limits": "There is no silicon channel, gate metal or fixed charge, and the layer was put at the interface by hand. The potentials have no explicit long-range electrostatics. PET-MAD's energies favour large dipoles more than r²SCAN's do, so it probably exaggerates differences between layers. The slab's free faces can set its gap. The melt's height is fixed by an assumed volume for each oxide, which the added thickness mostly repeats.", "note": "This is one small glass. Its step scatters from glass to glass by 0.6 to 1.2 V, depending on the layer, so only the mean of many is a prediction. A state's shares are as the DFT code divides it among the atoms, and another division would give other shares.", "zero_of_the_shifts": "The blank only adds HfO₂ to HfO₂, which should shift nothing, yet its vacuum step lies 0.26 ± 0.05 V from that of the stack with no layer, for an unknown cause. So the zero of these shifts is unsure by about that much, and those from the blank were mostly more negative than the measured ones.", "threshold_shift_of_all_cells_V": {"mean": -1.18, "standard_error": 0.075, "cells": 127, "mean_from_the_stack_with_no_layer": -0.92}, "r2SCAN": {"vacuum_step_hafnia_less_silica_eV": -0.537, "slab_gap_eV": 3.557, "highest_filled_state_shares": {"O": 0.93, "Si": 0.0, "Hf": 0.05, "Nb": 0.0, "Ba": 0.02}, "lowest_empty_state_shares": {"O": 0.33, "Si": 0.01, "Hf": 0.07, "Nb": 0.59, "Ba": 0.01}, "threshold_shift_V": -0.439, "largest_force_left_eV_per_angstrom": 1.006, "dopants": {"Ba": {"effective_coordination_number": 5.18, "oxygen_bond_angstrom": 2.657, "share_of_its_oxygens_on_Si": 0.5, "share_of_its_oxygens_on_Hf": 0.46}, "Nb": {"effective_coordination_number": 4.18, "oxygen_bond_angstrom": 1.895, "share_of_its_oxygens_on_Si": 0.3, "share_of_its_oxygens_on_Hf": 0.5}}, "Si_O_Si_bridges": 44, "oxygens_on_one_Si": 8, "O_O_bonds": 0}, "structure_from_the_learned_potentials": {"cell_angstrom": [10.5, 10.5, 30.0], "elements": "O O O O O O Si O Si Si Si O O O O O Si Si Si O O O O O O Si Si Si O O O Si O O O O Si O O O O Si O O O O Si Si O O Si Si O O Si O O O O O Si Si Si Si O O O Si O O O Si O O Hf O O Hf O Hf O O O Hf O Hf O O O O Hf O Hf Hf Hf Hf O O O O O O Hf O O O Hf O Hf O O O O Hf O O Hf Hf O O O Hf O O Hf O Hf O O O Hf Hf O O O Hf Hf O O O O Hf O O Nb O O O O Ba O O O Ba Ba Ba O Nb Ba O Ba O O", "tags": "1011100110110100010100100110001000010111100100001000111100111110010101012111221222212211122121112112112221111211222212122112211221112212211122211111111111111111111", "positions_angstrom": [[7.959, 2.314, 10.289], [5.072, 6.774, 6.601], [8.382, 7.683, 10.369], [6.894, 5.641, 10.984], [0.773, 8.49, 12.309], [7.881, 7.636, 6.263], [1.552, 8.604, 6.606], [5.424, 7.115, 12.779], [3.116, 5.233, 9.828], [4.148, 9.952, 6.438], [8.009, 10.272, 12.984], [4.183, 5.798, 10.935], [2.979, 3.093, 6.508], [3.158, 2.585, 12.502], [3.766, 5.393, 8.33], [9.77, 1.144, 8.695], [4.413, 2.364, 6.739], [5.625, 8.72, 12.505], [8.202, 1.289, 9.099], [3.041, 3.632, 10.188], [1.189, 4.68, 8.09], [5.832, 3.13, 6.431], [0.538, 0.66, 12.708], [2.469, 7.542, 7.47], [9.342, 5.638, 5.542], [9.133, 5.488, 13.986], [3.872, 2.505, 11.096], [9.357, 4.074, 5.989], [6.7, 7.83, 8.455], [0.802, 9.751, 7.469], [1.608, 5.955, 9.999], [0.252, 5.694, 8.951], [4.373, 0.968, 5.891], [9.897, 6.681, 7.95], [2.63, 5.498, 6.007], [7.689, 10.227, 9.439], [3.447, 0.871, 8.892], [6.937, 0.833, 12.309], [0.611, 10.05, 10.171], [5.49, 2.747, 11.1], [9.044, 5.976, 12.434], [7.42, 2.819, 6.711], [1.883, 1.278, 8.709], [5.478, 4.671, 13.071], [0.444, 3.66, 5.901], [4.423, 2.023, 8.328], [1.805, 4.212, 6.633], [0.62, 0.262, 8.709], [6.974, 9.088, 13.41], [3.784, 10.035, 8.031], [9.432, 7.019, 6.41], [6.34, 7.835, 6.877], [4.331, 9.434, 13.061], [9.569, 5.294, 10.036], [7.214, 8.696, 9.78], [10.257, 4.333, 14.158], [8.34, 2.939, 5.303], [7.462, 1.465, 7.644], [10.025, 5.045, 16.946], [3.698, 0.982, 10.483], [6.653, 3.816, 13.878], [8.456, 6.167, 10.939], [5.521, 5.774, 11.876], [3.541, 6.37, 7.056], [8.438, 3.956, 7.387], [6.039, 8.818, 10.908], [2.795, 9.296, 5.733], [6.952, 2.266, 11.575], [5.598, 9.187, 6.313], [9.033, 9.885, 11.811], [0.24, 7.899, 5.866], [0.187, 9.837, 11.756], [7.795, 3.138, 22.679], [3.753, 3.414, 19.11], [2.268, 6.701, 20.518], [6.018, 6.98, 19.674], [7.794, 10.14, 22.679], [3.956, 1.385, 23.176], [0.69, 6.741, 19.078], [1.291, 6.634, 24.271], [7.838, 1.387, 24.636], [10.323, 6.636, 22.877], [10.322, 3.136, 22.879], [7.89, 3.069, 20.603], [2.585, 4.884, 24.647], [1.291, 3.134, 24.272], [7.319, 7.116, 16.439], [1.48, 9.891, 15.113], [9.005, 1.385, 21.133], [7.838, 4.886, 24.634], [6.545, 3.133, 24.266], [1.154, 8.5, 20.817], [9.208, 4.885, 23.164], [4.939, 5.12, 19.365], [2.564, 3.11, 20.607], [7.664, 10.381, 20.484], [0.145, 1.384, 24.692], [1.244, 1.632, 20.19], [8.692, 6.224, 18.771], [5.398, 1.383, 24.697], [4.987, 8.519, 16.964], [9.694, 8.371, 17.268], [1.291, 10.133, 24.272], [0.144, 4.886, 24.693], [2.544, 6.638, 22.69], [5.654, 4.526, 17.689], [10.319, 4.779, 19.048], [6.576, 4.638, 20.525], [4.731, 8.486, 18.887], [10.321, 10.134, 22.88], [0.981, 10.089, 18.834], [3.636, 1.363, 21.114], [5.069, 10.134, 22.884], [6.545, 6.633, 24.265], [2.586, 1.388, 24.648], [5.398, 8.383, 24.697], [0.962, 3.988, 15.925], [9.208, 1.385, 23.164], [1.286, 4.714, 20.413], [2.543, 3.139, 22.688], [7.796, 6.638, 22.679], [7.692, 6.435, 20.522], [2.358, 5.187, 15.545], [2.586, 8.387, 24.646], [3.957, 8.384, 23.174], [8.73, 8.354, 20.807], [10.283, 8.579, 19.316], [5.398, 4.884, 24.697], [7.837, 8.386, 24.633], [9.137, 3.028, 19.019], [2.408, 10.239, 20.47], [10.46, 1.408, 18.603], [0.144, 8.383, 24.694], [5.069, 3.134, 22.884], [3.674, 8.395, 20.961], [6.545, 10.133, 24.266], [9.209, 8.384, 23.163], [6.626, 1.624, 20.146], [3.624, 10.171, 18.93], [6.38, 9.628, 19.183], [5.07, 6.633, 22.882], [3.956, 4.884, 23.175], [2.543, 10.14, 22.69], [3.698, 5.01, 21.122], [9.018, 6.733, 16.795], [8.967, 10.404, 18.967], [10.105, 1.025, 16.596], [1.325, 2.232, 14.846], [8.807, 0.22, 14.32], [5.103, 1.702, 18.176], [3.545, 6.634, 18.919], [5.957, 2.748, 14.804], [0.965, 3.198, 17.875], [0.669, 3.144, 12.021], [7.408, 9.673, 16.648], [2.181, 7.643, 13.964], [9.111, 4.891, 20.973], [0.256, 0.653, 14.865], [4.976, 6.024, 15.919], [7.62, 3.262, 12.649], [3.872, 1.085, 14.284], [7.667, 4.946, 14.529], [9.605, 6.737, 14.9]]}, "structure_after_r2SCAN": {"cell_angstrom": [10.5, 10.5, 30.0], "elements": "O O O O O O Si O Si Si Si O O O O O Si Si Si O O O O O O Si Si Si O O O Si O O O O Si O O O O Si O O O O Si Si O O Si Si O O Si O O O O O Si Si Si Si O O O Si O O O Si O O Hf O O Hf O Hf O O O Hf O Hf O O O O Hf O Hf Hf Hf Hf O O O O O O Hf O O O Hf O Hf O O O O Hf O O Hf Hf O O O Hf O O Hf O Hf O O O Hf Hf O O O Hf Hf O O O O Hf O O Nb O O O O Ba O O O Ba Ba Ba O Nb Ba O Ba O O", "tags": "1011100110110100010100100110001000010111100100001000111100111110010101012111221222212211122121112112112221111211222212122112211221112212211122211111111111111111111", "positions_angstrom": [[7.939, 2.403, 10.205], [5.072, 6.774, 6.601], [8.362, 7.675, 10.317], [6.81, 5.506, 10.663], [0.934, 9.073, 12.725], [7.881, 7.636, 6.263], [1.552, 8.604, 6.606], [5.974, 7.08, 12.582], [3.113, 5.284, 9.829], [4.148, 9.952, 6.438], [8.032, 10.536, 12.809], [4.134, 5.974, 10.899], [2.979, 3.093, 6.508], [3.238, 2.572, 12.522], [3.766, 5.393, 8.33], [9.77, 1.144, 8.695], [4.413, 2.364, 6.739], [5.828, 8.721, 12.407], [8.202, 1.289, 9.099], [3.036, 3.699, 10.22], [1.189, 4.68, 8.09], [5.832, 3.13, 6.431], [0.511, 1.21, 12.601], [2.469, 7.542, 7.47], [9.342, 5.638, 5.542], [8.726, 5.736, 13.85], [3.871, 2.529, 11.089], [9.357, 4.074, 5.989], [6.7, 7.83, 8.455], [0.802, 9.751, 7.469], [1.586, 5.983, 9.981], [0.252, 5.694, 8.951], [4.373, 0.968, 5.891], [9.897, 6.681, 7.95], [2.63, 5.498, 6.007], [7.728, 10.223, 9.382], [3.447, 0.871, 8.892], [6.857, 0.935, 12.079], [0.708, 10.136, 10.222], [5.465, 2.874, 10.898], [8.836, 5.889, 12.235], [7.42, 2.819, 6.711], [1.883, 1.278, 8.709], [5.271, 4.696, 12.902], [0.444, 3.66, 5.901], [4.423, 2.023, 8.328], [1.805, 4.212, 6.633], [0.62, 0.262, 8.709], [7.13, 9.273, 13.257], [3.784, 10.035, 8.031], [9.432, 7.019, 6.41], [6.34, 7.835, 6.877], [4.468, 9.169, 13.056], [9.532, 5.261, 9.934], [7.233, 8.72, 9.74], [9.909, 4.704, 14.195], [8.34, 2.939, 5.303], [7.462, 1.465, 7.644], [9.757, 6.087, 16.575], [3.71, 1.0, 10.474], [6.404, 3.903, 13.837], [8.342, 6.103, 10.743], [5.55, 5.768, 11.704], [3.541, 6.37, 7.056], [8.438, 3.956, 7.387], [6.043, 8.918, 10.801], [2.795, 9.296, 5.733], [6.896, 2.412, 11.465], [5.598, 9.187, 6.313], [9.145, 10.135, 11.739], [0.24, 7.899, 5.866], [0.301, 10.224, 11.858], [7.215, 4.33, 21.986], [3.183, 4.581, 18.376], [1.714, 7.879, 19.878], [5.385, 8.164, 18.933], [7.214, 11.331, 21.987], [3.376, 2.576, 22.483], [0.132, 7.886, 18.465], [0.711, 7.826, 23.578], [7.259, 2.578, 23.944], [9.743, 7.828, 22.185], [9.742, 4.327, 22.187], [7.177, 4.25, 19.921], [2.006, 6.076, 23.955], [0.711, 4.326, 23.579], [6.665, 8.077, 15.878], [1.004, 10.684, 15.337], [8.435, 2.532, 20.36], [7.258, 6.078, 23.942], [5.966, 4.325, 23.573], [0.552, 9.645, 20.201], [8.628, 6.077, 22.471], [4.299, 6.298, 18.566], [1.931, 4.29, 19.863], [6.984, 11.503, 19.802], [-0.435, 2.576, 23.999], [0.614, 2.68, 19.895], [8.045, 7.323, 18.222], [4.819, 2.575, 24.004], [4.269, 9.726, 16.175], [9.14, 9.239, 16.594], [0.712, 11.325, 23.579], [-0.436, 6.077, 24.001], [1.965, 7.829, 21.997], [5.133, 5.676, 16.938], [9.748, 5.949, 18.672], [5.917, 5.821, 19.784], [4.058, 9.659, 18.121], [9.741, 11.326, 22.188], [0.322, 11.271, 18.298], [3.069, 2.576, 20.389], [4.489, 11.326, 22.192], [5.965, 7.825, 23.572], [2.006, 2.579, 23.956], [4.818, 9.575, 24.004], [0.552, 4.582, 15.877], [8.629, 2.576, 22.471], [0.699, 5.984, 20.025], [1.964, 4.33, 21.996], [7.216, 7.83, 21.986], [6.978, 7.614, 19.9], [1.903, 5.807, 15.322], [2.006, 9.578, 23.953], [3.378, 9.576, 22.482], [8.099, 9.501, 20.139], [9.696, 9.687, 18.717], [4.818, 6.076, 24.004], [7.258, 9.577, 23.941], [8.457, 4.256, 18.379], [1.852, 11.414, 19.837], [9.698, 2.51, 18.463], [-0.436, 9.575, 24.001], [4.49, 4.326, 22.192], [3.113, 9.59, 20.248], [5.966, 11.325, 23.573], [8.629, 9.576, 22.471], [6.026, 2.74, 19.434], [2.972, 11.336, 18.194], [5.733, 10.75, 18.49], [4.49, 7.825, 22.19], [3.376, 6.076, 22.483], [1.964, 11.332, 21.997], [3.155, 6.211, 20.382], [8.318, 7.607, 16.311], [8.304, 11.433, 18.294], [9.717, 2.37, 16.285], [1.291, 2.928, 14.699], [8.694, 0.778, 14.097], [4.56, 2.933, 17.328], [2.902, 7.822, 18.156], [5.806, 2.788, 14.812], [0.501, 4.234, 17.937], [0.954, 3.762, 12.223], [6.853, 10.745, 16.058], [1.05, 8.193, 15.013], [8.442, 6.062, 20.344], [-0.024, 1.521, 14.773], [4.508, 7.031, 15.008], [7.437, 3.339, 12.657], [3.405, 0.613, 14.151], [7.302, 5.148, 14.452], [8.902, 7.266, 14.404]]}, "run_times": ["melt and quench of 2 cells with the learned potential PET-MAD, 64 runs (163 atoms): 2,901 to 10,385 s each on 4 vCPUs (AMD EPYC, Intel Xeon).", "r²SCAN relaxation, 127 runs (163 atoms): 127 to 1,508 s each on 16 vCPUs (AMD EPYC, Intel Xeon).", "HSE06 single point, 4 runs (163 atoms): 476 to 915 s each on 16 vCPUs (AMD EPYC, Intel Xeon)."]}